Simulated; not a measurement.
{"formula": "BaTiO3", "space_group": "R3m", "property": "point defect", "of": {"defect": "Cu on Ti's site"}, "method": {"name": "r²SCAN supercell at one k-point, searched from several starting structures in PBEsol, corrected for its size, and set against HSE06's band edges, with the energies of the states that are stable or nearly so from a larger supercell of 130 atoms", "program": "VASP 6.6.1, with our DFT code for the band edges and the permittivity, and pydefect 0.10.1 for the correction", "known_error": "Twenty-nine levels of Ti to Cu, nearly all in tetrahedral semiconductors, were 0.2 eV from measured ones on average, but both in gaps of over 3.5 eV were 0.8 too high; formation energies were 0.5 eV off for Schottky and Frenkel pairs, nearly all in halides, and a like calculation of neutral oxygen vacancies was 0.8 eV off; those tests had no larger supercell. This method failed a later check on 3d metals on a host atom's site, though it would have passed without the cases in Ge. It missed 8 of 35 measured levels, and we allowed at most a fifth. With each missed one put at a band edge, it was off by 19% of the gap on average, and a guess of mid-gap by 23%. That leaves out 10 more, which it hadn't been run for. Of the 19 in hosts other than Ge it missed 1, and was off by 10%, against that guess's 24%."}, "notes": ["Charges from −1 to −3 were calculated, in a supercell of 60 atoms whose images lie 9.8 Å apart. There, at one mean-value k-point, away from Γ, VASP relaxed 14 defect structures with PBEsol, and then, with r²SCAN, the best at each charge that the defect held. A relaxation stops, often at its first step in the second functional, once it is predicted to gain under 4 meV more in the first or 8 meV in the second, and that gain is counted. One that runs out of steps may have up to 50 meV left. The size correction (after Kumagai and Oba) uses a static permittivity of 24 to 46 by axis.", "Where Cu has a partly filled d or f shell, its levels are less sure, since r²SCAN misplaces such a shell.", "Each charge's spin was chosen at a k-point that splits degenerate levels, and in PBEsol unless another came close there, so a higher one may be the true one. Only the nearest neighbours are listed, so longer bonds may be left out. In such a compound of Ti, HSE06's gap may be too wide as well as too narrow, and the levels' depths err with it. The edges' error also passes into the formation energies of charged states, and of those with a shallow or localised carrier.", "The remaining notes are on the crystal's structure and ground state.", "The gap in r²SCAN is typically 20 to 30% too narrow, by our tests."], "caution": "Some of these results are doubtful; see the notes after them.", "values": {"host_band_gap_eV": 3.96, "stable_charges": [0, -1, -2, -3], "further_charges_may_be_stable": true, "transition_levels": [{"charges": "0/-1", "above_valence_band_eV": null, "below_conduction_band_eV": null}, {"charges": "-1/-2", "above_valence_band_eV": 1.58, "below_conduction_band_eV": 2.38}, {"charges": "-2/-3", "above_valence_band_eV": 2.79, "below_conduction_band_eV": 1.17}], "formation_energy_with_fermi_level_at_valence_band_top_eV": {"0": null, "-1": 2.6, "-2": 4.18, "-3": 6.97}, "formation_energy_with_fermi_level_in_mid_gap_eV": 0.22, "growth_for_these_energies": {"favours_the_defect": "most", "chemical_potentials_from_elements_at_0_K_eV": {"Cu": -0.46, "Ti": -8.88}, "in_equilibrium_with": ["O₂ gas at 1000 K and 1 bar", "solid Ba₂Cu₃O₆ from Alexandria", "solid Ba₂TiO₄ from the Materials Project"]}, "unpaired_electrons": {"-1": 2, "-2": 1, "-3": 0}, "capture_of_a_carrier": {"charge_before": -1, "captures": "electron", "zero_phonon_line_eV": 2.38, "relaxation_energy_eV": 0.75, "mean_phonon_energy_meV": 73, "huang_rhys_factor": 10.2, "classical_barrier_to_nonradiative_capture_eV": 0.89, "emission_peak_if_radiative_eV": 1.63, "emission_width_at_300_K_eV": 0.58}}, "structure": {"cell": {"a": 5.68, "c": 6.994}, "sites": [["Ba", "3a", 0, 0, 0], ["Ti", "3a", 0, 0, 0.4865], ["O", "9b", 0.1635, 0.8365, 0.3496]], "relaxed_in": "r²SCAN", "starting_structure": "a measured one from the Crystallography Open Database"}, "ground_state": {"method": "r²SCAN", "program": "our DFT code", "energy_above_hull_meV_per_atom": 0, "magnetic_order": "none"}, "notes_on_the_results": {"notes": ["Aligned by the mean electrostatic potential, HSE06's valence-band top lies 0.71 eV below r²SCAN's, and its conduction-band bottom 0.42 eV above r²SCAN's, whose gap is 2.82 eV with the supercell's settings. Unless it is said below, a deep level stays put while those edges move, so its depth changes by that edge's shift.", "With r²SCAN, VASP also relaxed the states that are stable or nearly so in a larger supercell, of 130 atoms whose images lie 12.7 Å apart, and corrected them likewise. That changed their energies by +0.04 eV at −1, +0.17 eV at −2 and +0.28 eV at −3. The results include those changes, while the structures, the relaxation that follows a capture and any other state's energy are the first cell's. Counting from the valence-band top, the first cell alone gave (0/−1) not settled; (−1/−2) at 1.44 eV; (−2/−3) at 2.68 eV. A still larger cell might move (−1/−2), (−2/−3) and the formation energy by up to as much again, either way.", "The level (0/−1) isn't given: a further hole may well be held like the one before it, but this method can't show how deeply. It isn't known whether the defect can turn positive.", "At a charge of −3, it has 6 O at 2.09 to 2.31 Å, where Ti had 6 O at 1.87 to 2.16 Å. At a charge of −2, with one unpaired electron and 65% of the atoms' spin on one Cu, it has 6 O at 2.05 to 2.24 Å, where Ti had 6 O at 1.87 to 2.16 Å. At a charge of −1, with two unpaired electrons and 45% of the atoms' spin on one Cu, it has 6 O at 2.05 to 2.10 Å, where Ti had 6 O at 1.87 to 2.16 Å.", "At a charge of −1 the defect can capture an electron from the conduction-band bottom, which frees 2.38 eV. The atoms then move, by 1.4 amu^½ Å in mass-weighted distance, and give 0.75 eV to phonons, so the emission peaks at 1.63 eV. Of that relaxation, 0.38 eV is the correction for the cell's size, mostly for the ions' polarisation beyond it. The motion and its forces are only those within the cell. By the forces that set off that motion, the phonons' mean energy is 73 meV, and so the Huang–Rhys factor is 10. That makes the band 0.55 eV wide at half its height in the cold, and 0.58 eV at 300 K. The two states' parabolas cross 0.89 eV up, which is the classical barrier to capture without light. Any error in HSE06's gap passes into these energies. Stiff modes rule the phonons' mean energy, so the Huang–Rhys factor is a lower bound. This isn't the light of a transition within Cu's own d or f shells, which wasn't calculated. The electron is taken from its band's edge, though by this method it first traps itself in this crystal, by 0.27 eV, which would lower the zero-phonon line by as much. In our tests in GaN, this method's emission peaks were 0.15 to 0.9 eV too low.", "These numbers aren't settled, and are only for information. With the Fermi level at the valence-band top, the formation energy came out at 2.58 eV or less at a charge of 0. A bound isn't a run's energy, but that of the next charge with a weakly bound carrier added.", "O₂ is taken as no richer than at 1000 K and 1 bar, and all else is at 0 K. With the Fermi level less than 1.87 eV below the conduction-band bottom its energy is below zero, so it would form until it had pushed the Fermi level back.", "The functionals r²SCAN, HSE06 and DD-RSH-CAM agree that this defect can turn negative (an acceptor level), and that it is stable at a charge of 0, −1, −2 and −3. A level counts here however deep it is, and needn't dope the crystal. Further charges may be stable in each. Of the levels that can be compared, (−1/−2) differs most: r²SCAN, HSE06 and DD-RSH-CAM put it 40%, 23% and 17% of the way up their gaps, and differ by 23% of the gap. Levels that aren't settled in r²SCAN, HSE06 or DD-RSH-CAM are left out of this comparison, and the functionals may differ more on those. These results aren't independent: each hybrid starts from r²SCAN's structures and spins and tries no other charge, and r²SCAN takes HSE06's band edges."]}, "run_times": {"this_property": ["Our DFT code, r²SCAN single point, 2 runs (5 atoms): 6 s (128 k-points) and 8 s (9×9×9 k-mesh) on 4 vCPUs (AMD EPYC).", "Our DFT code, HSE06 single point with band energies (5 atoms, 128 k-points, bands at 2 k-points): 14 s on 16 vCPUs (AMD EPYC).", "Our DFT code, r²SCAN single point with band energies (5 atoms, 250 k-points, bands at 4 k-points): 6 s on 4 vCPUs (AMD EPYC).", "Our DFT code, r²SCAN DFPT Γ-point phonons, permittivity and Born charges with their ground state (5 atoms, 128 k-points, further k-points of its own for the field's response): 19 s on 4 vCPUs (AMD EPYC).", "pydefect, finite-size charge corrections, 22 runs: 2 to 3 s each on 4 vCPUs, summing to 58 s.", "Its runs, timed or not, include those on the perfect crystal, and any on an element, but not those behind its hull of competing phases."]}}